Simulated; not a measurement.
{"formula": "SrEr2O4", "space_group": "Pnma", "property": "band gap", "method": {"name": "HSE06, without phonons or spin–orbit coupling", "program": "our DFT code"}, "notes": ["Real 4f levels can lie within the gap, and absorb light below it.", "The remaining notes are on the crystal's structure and ground state.", "Er is calculated as trivalent, with its 4f electrons held in the core, so their moment and levels are left out. Its PAW file is pslibrary's, regenerated with an added f projector that was set by agreement with VASP."], "structure": {"cell": {"a": 9.999, "b": 3.366, "c": 11.805}, "sites": [["Sr", "4c", 0.247, 0.25, 0.1502], ["Er", "4c", 0.0756, 0.25, 0.388], ["Er", "4c", 0.0777, 0.25, 0.8903], ["O", "4c", 0.0746, 0.25, 0.5768], ["O", "4c", 0.2893, 0.25, 0.828], ["O", "4c", 0.3762, 0.25, 0.52], ["O", "4c", 0.4837, 0.25, 0.2835]], "relaxed_in": "r²SCAN", "starting_structure": "a calculated one from the Materials Project"}, "values": {"band_gap_eV": 5.33, "gap_type": "direct", "valence_top_at": "Γ", "conduction_bottom_at": "Γ", "least_direct_gap_eV": 5.33}, "ground_state": {"method": "r²SCAN", "program": "our DFT code", "energy_above_hull_meV_per_atom": 0, "band_gap_eV": 4.33, "magnetic_order_without_4f_moments": "none"}, "notes_on_the_results": {"on_the_method": {"known_error": "In our tests on crystals other than halides to which it gave 4 to 6 eV, HSE06 missed 14 measured band gaps by 0.4 eV on average, nearly always too narrow, and 28 edges of absorption by as much, either way."}}, "run_times": {"this_property": ["Our DFT code, HSE06 single point with band energies (28 atoms, 12 k-points, bands at 4 k-points): 2.8 min on 16 vCPUs (AMD EPYC)."]}}